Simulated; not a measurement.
{"formula": "Ti2Ag", "space_group": "I4/mmm", "property": "relaxed structure and ground state", "method": {"name": "PBE0", "program": "dft", "in_general": "The crystal is relaxed with density functional theory in a plane-wave PAW code, using PBE0, a hybrid functional with a quarter of exact exchange, with spin. DFT starts from a learned potential's guess (PET-MAD or PET-OMat) where that lies near the starting structure, and from the starting structure too where the guess goes far. A few collinear magnetic orders are tried wherever a moment survives, and the relaxation keeps the starting symmetry unless such an order lowers it. All this is at 0 K, for perfectly ordered crystals, without zero-point energy, spin–orbit coupling, a Hubbard U or long-range dispersion forces. Here r²SCAN relaxes each crystal first and searches its magnetic orders. PBE0 then relaxes it again on a coarser k-mesh, and its energy is corrected to the usual mesh by the change that r²SCAN shows between the two. In HSE06, where we tested it, that leaves an error of about 2 meV per atom in an insulator, and up to 20 in a metal. Where both functionals give a crystal no moments and a gap of over 0.15 eV, and r²SCAN shows that the coarser mesh displaces its structure, that is corrected in the same way."}, "notes": ["PBE0 began from r²SCAN's result, and ran on a coarser k-mesh. Its energy is corrected to the usual mesh by the change that r²SCAN shows between the two, which in a metal leaves it uncertain by 5 to 20 meV per atom."], "values": {"volume_Å3_per_atom": 17.09, "density_g_per_cm3": 6.59, "formation_energy_eV_per_atom": -0.02, "band_gap_eV": 0.0, "magnetic_order": "none"}, "structure": {"cell": {"a": 2.945, "c": 11.82}, "sites": [["Ti", "4e", 0, 0, 0.3274], ["Ag", "2a", 0, 0, 0]], "relaxed_in": "PBE0", "starting_structure": "a calculated one from the Materials Project", "before_relaxation": {"space_group": "I4/mmm", "cell": {"a": 2.945, "c": 11.824}, "sites": [["Ti", "4e", 0, 0, 0.3285], ["Ag", "2a", 0, 0, 0]]}}, "notes_on_the_results": {"notes": ["Relaxed Ti₂Ag: space group I4/mmm, 3 atoms in the primitive cell, 17.09 Å³ per atom, 6.59 g/cm³", "Neighbours: Ti has 8 Ti (4 at 2.77 and 4 at 2.95 Å) and 4 Ag at 2.92 Å [cuboctahedron]. Ag has 8 Ti at 2.92 Å and 4 Ag at 2.95 Å [cuboctahedron].", "Formation energy: −0.020 eV per atom, from ω-Ti (space group P6/mmm, ferrimagnetic in the lowest state that our search found in PBE0, unlike the real metal; PBE0 puts this form 38 meV per atom lower than hcp Ti) and fcc Ag (space group Fm-3m).", "Magnetism: no moments. No lower state with moments came from a search in r²SCAN, or from a start with high spins in PBE0.", "r²SCAN had relaxed the crystal to 17.08 Å³ per atom.", "Band gap (PBE0): none, so it is a metal."]}, "run_times": {"this_calculation": ["r²SCAN single point, 6 runs (3 atoms): from 3 s (576 k-points, light settings) to 10 s (4,096 k-points) on 4 vCPUs (Intel Xeon), summing to 36 s.", "r²SCAN relaxation (3 atoms, 800 k-points, 6 steps): 8 s on 4 vCPUs (Intel Xeon).", "r²SCAN relaxation (3 atoms, 4,096 k-points, 8 steps): 17 s on 16 vCPUs (Intel Xeon).", "PBE0 single point, 3 runs (3 atoms, 512 k-points): from 3.0 min (spin-polarised) to 39 min on 16 vCPUs, summing to 45 min.", "PBE0 relaxation (3 atoms, 512 k-points, 5 steps): 1.7 h on 16 vCPUs (AMD EPYC).", "PBE0 relaxation, unfinished (3 atoms, 512 k-points, spin-polarised): 5.0 h on 16 vCPUs (Intel Xeon).", "Together these used 120 vCPU-hours."]}}